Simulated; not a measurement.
{"reaction": "MoF5(NHMe) → MoF5 + NHMe", "what": "Loss of NHMe from pentafluoro(methylamido)molybdenum as a radical, in the gas", "ligands": {"NHMe": "methylamido"}, "about": "Each species is calculated as one uncharged molecule in vacuum, in its lowest form found, whatever its form in a real solid, liquid or vapour. Molecules are chosen to fill series, and some have never been made.", "series": ["Loss of X from MoF5X as a radical, in the gas"], "method": {"program": "Our DFT code, in Gaussian basis sets, with all electrons and scalar relativity (X2C).", "structures": "Shapes, conformers and spins were searched with the learned potential OrbMol-v2. The lowest few of each spin were then relaxed in PBE0-D3(BJ), which also gave the harmonic vibrations. That used x2c-TZVPPall on C and H, and the energies' basis on other atoms.", "energies": "Single points on those structures, each with a search for lower electronic states, in x2c-TZVPPall (quadruple zeta from K on) with added diffuse functions, and with no counterpoise correction. Open shells are unrestricted, and so is a singlet where that lowers it. Each species has the spin that is lowest in ωB97M-V, which is the main method. ωB97M(2) is a double hybrid. Its second-order term can fail badly for a partly filled d shell, above all in the first row.", "CCSD(T)": "On restricted Hartree–Fock orbitals, in x2c-TZVPPall, plus MP2's change on going to x2c-QZVPPall with added diffuse functions. Hf to Hg instead have cc-pwCVTZ-PP and cc-pwCVQZ-PP, with core potentials. The valence is correlated, with any shells just under it, and the rest is frozen. It isn't extrapolated to a complete basis.", "ωB97M-V in PySCF": "A repeat in a second code, PySCF, on the same structures, in def2-TZVPPD, which has core potentials beyond Kr and otherwise no relativity.", "thermal_terms": "An ideal gas at 1 bar, of rigid rotors with PBE0-D3(BJ)'s unscaled harmonic vibrations. The entropy of modes under about 100 cm⁻¹ is damped by Grimme's formula. Only one conformer counts, so entropies and free energies of floppy molecules are rough. All the methods share these terms, and the spin–orbit shift.", "charges_and_bond_orders": "Intrinsic charges and spin populations come from our DFT code's own form of intrinsic atomic orbitals, and bond orders are Wiberg–Mayer indices in similar orbitals.", "spin_orbit_coupling": "Its shift is that of self-consistent two-component PBE0, in a triple-zeta basis with spin–orbit core potentials on heavy atoms. A light degenerate radical has its first-order lowering instead, and a free F, Cl or Br atom has its hydride's shift plus that lowering (an atom's from our DFT code's built-in PBE atom)."}, "check_against_measurements": "This reaction counts as unchecked, as the check had too few cases like it. On 30 measured transition metals' bond enthalpies (nearly all to F, Cl or methyl, and none of them to Zr or Hf), ωB97M-V is off by a mean of 18 kJ/mol (4.8%), and passes the marks that were set beforehand.", "check_of_the_search": "Of 139 random reactions that were searched again, with 2.5 times the effort and other random starts, 0 of 263 species and 2 of 32 saddles came out over 4 kJ/mol lower. The largest fall in a barrier was 41 kJ/mol (13%). The reaction enthalpies moved by a mean of 0.1 kJ/mol (0.04%). That leaves out 1 whose repeat hadn't ended.", "doubts": ["Some of these results are doubtful; see the notes after them."], "products_less_reactants": {"enthalpy_at_298_K_kJ_per_mol": {"ωB97M-V": 195.1, "PBE0-D3(BJ)": 207.2, "r²SCAN-D4": 236.1, "ωB97M(2)": 225.2, "CCSD(T)": 226.9, "ωB97M-V in PySCF": 198.1}, "agreement": "The 6 values agree on its sign. They span 41 kJ/mol, or 21% of ωB97M-V's.", "its_parts_kJ_per_mol": {"ωB97M-V electronic energy": 209.8, "spin–orbit shift": -1.2, "PBE0-D3(BJ) zero-point energy": -17.8, "heating to 298 K": 4.3}, "PBE0-D3(BJ)_entropy_at_298_K_J_per_mol_K": 196, "ωB97M-V_Gibbs_energy_at_1_bar_kJ_per_mol": {"298 K": 137, "500 K": 97, "700 K": 58}, "D3(BJ)_dispersion's_part_of_PBE0's_value_kJ_per_mol": 10.8}, "the_broken_bond_in_PBE0-D3(BJ)": {"ligand": "NHMe", "distances_Å": {"Mo–N": 1.912}, "bond_order": 1.17, "relaxed_force_constant_N_per_m": 374, "ligand's_intrinsic_charge_e": 0.01, "ligand's_Bader_charge_e": -0.15, "electronic_energy_to_part_the_unrelaxed_fragments_kJ_per_mol": 314, "their_relaxation_afterwards_kJ_per_mol": {"the rest": -89, "the ligand": -3}}, "ceilings_on_the_rate": {"method": "A rough ceiling, as no path was searched: the equilibrium constant, times the rate at which the two products would rejoin if every collision of hard spheres 5 Å across did so, and at most kT/h. A barrier to rejoining, a change of spin or the need to line up makes the real rate lower, perhaps by powers of ten. It's the forward rate alone, in the high-pressure limit, so a small molecule at a reactor's pressure can be far slower, and a surface far faster. The rates aren't checked against measurements, and an error of 10 kJ/mol changes one 8-fold at 300 °C. The methods share their entropies, whose error can be tenfold too, and isn't in the spread.", "200 °C": {"log10_of_the_rate_per_s": {"ωB97M-V": -1.4, "PBE0-D3(BJ)": -2.7, "r²SCAN-D4": -5.9, "ωB97M(2)": -4.7, "CCSD(T)": -4.9}, "spread_across_methods_in_powers_of_ten": 4.5, "in_ωB97M-V": {"set_by": "the products' parting", "ΔH_kJ_per_mol": 194, "log10_of_the_prefactor_of_exp(−ΔH/RT)_per_s": 20.0}}, "300 °C": {"log10_of_the_rate_per_s": {"ωB97M-V": 2.3, "PBE0-D3(BJ)": 1.2, "r²SCAN-D4": -1.4, "ωB97M(2)": -0.5, "CCSD(T)": -0.6}, "spread_across_methods_in_powers_of_ten": 3.7, "in_ωB97M-V": {"set_by": "the products' parting", "ΔH_kJ_per_mol": 193, "log10_of_the_prefactor_of_exp(−ΔH/RT)_per_s": 19.9}}, "400 °C": {"log10_of_the_rate_per_s": {"ωB97M-V": 4.9, "PBE0-D3(BJ)": 3.9, "r²SCAN-D4": 1.7, "ωB97M(2)": 2.5, "CCSD(T)": 2.4}, "spread_across_methods_in_powers_of_ten": 3.2, "in_ωB97M-V": {"set_by": "the products' parting", "ΔH_kJ_per_mol": 192, "log10_of_the_prefactor_of_exp(−ΔH/RT)_per_s": 19.8}}}, "species": [{"species": "MoF5(NHMe)", "name": "pentafluoro(methylamido)molybdenum", "formula": "CH4F5MoN", "spin": "singlet", "starts_relaxed": {"by the learned potential": 24, "by DFT, until clearly higher": 1}, "in_PBE0-D3(BJ)": {"bonds_to_the_centre": [{"ligand": "F", "count": 2, "distances_Å": {"Mo–F": 1.834}, "bond_order": 0.8, "relaxed_force_constant_N_per_m": 391, "ligand's_intrinsic_charge_e": -0.42}, {"ligand": "F", "count": 3, "distances_Å": {"Mo–F": 1.846}, "bond_order": 0.74, "relaxed_force_constant_N_per_m": 410, "ligand's_intrinsic_charge_e": -0.45}, {"ligand": "NHMe", "count": 1, "distances_Å": {"Mo–N": 1.912}, "bond_order": 1.17, "relaxed_force_constant_N_per_m": 374, "ligand's_intrinsic_charge_e": 0.01}], "angles_degrees": {"F–Mo–F": [84, 86, 96, 109, 164, 165], "F–Mo–N": [80, 85, 97, 166]}, "centre's_charge_e": {"intrinsic": 2.19, "Bader": 3.11}, "dipole_moment_D": 5.08, "highest_filled_level_eV": -8.88, "orbital_gap_eV": 4.47, "zero_point_energy_kJ_per_mol": 175.4, "entropy_at_298_K_J_per_mol_K": 412, "strongest_harmonic_infrared_bands_[cm⁻¹,km/mol]": [[675, 180], [707, 475], [715, 295], [1483, 36], [3538, 66]], "atoms_Å": "Mo 0.000 0.000 0.000; F -0.782 1.586 0.487; F -1.563 -0.803 -0.567; F 0.726 -1.683 -0.023; F 0.053 0.695 -1.714; F 1.738 0.614 0.107; C -0.785 0.421 2.977; N -0.246 -0.315 1.870; H -1.621 -0.127 3.423; H -1.134 1.394 2.644; H -0.021 0.558 3.748; H 0.094 -1.232 2.146"}}, {"species": "MoF5", "name": "molybdenum pentafluoride", "formula": "F5Mo", "spin": "doublet", "⟨S²⟩_in_ωB97M-V": 0.752, "starts_relaxed": {"by the learned potential": 16, "by DFT, until clearly higher": 6}, "in_PBE0-D3(BJ)": {"bonds_to_the_centre": [{"ligand": "F", "count": 2, "distances_Å": {"Mo–F": 1.809}, "bond_order": 0.88, "relaxed_force_constant_N_per_m": 308, "ligand's_intrinsic_charge_e": -0.41}, {"ligand": "F", "count": 2, "distances_Å": {"Mo–F": 1.863}, "bond_order": 0.75, "relaxed_force_constant_N_per_m": 431, "ligand's_intrinsic_charge_e": -0.48}, {"ligand": "F", "count": 1, "distances_Å": {"Mo–F": 1.789}, "bond_order": 0.9, "relaxed_force_constant_N_per_m": 513, "ligand's_intrinsic_charge_e": -0.38}], "angles_degrees": {"F–Mo–F": [89, 90, 91, 111, 124, 178]}, "centre's_charge_e": {"intrinsic": 2.16, "Bader": 2.9}, "centre's_intrinsic_spin_population": 0.84, "dipole_moment_D": 0.72, "highest_filled_level_eV": -8.03, "orbital_gap_eV": 3.21, "zero_point_energy_kJ_per_mol": 29.0, "entropy_at_298_K_J_per_mol_K": 363, "strongest_harmonic_infrared_bands_[cm⁻¹,km/mol]": [[218, 48], [236, 8], [660, 242], [703, 349], [776, 226]], "atoms_Å": "Mo 0.000 0.000 0.000; F -1.335 -0.711 -0.993; F 1.244 -0.888 -1.066; F 0.786 1.570 -0.342; F -1.269 0.837 1.077; F 0.437 -1.081 1.383"}}, {"species": "NHMe", "name": "methylaminyl radical", "formula": "CH4N", "smiles": "C[NH]", "spin": "doublet", "⟨S²⟩_in_ωB97M-V": 0.754}], "notes_on_the_results": {"doubts": ["ωB97M-V's reaction energy is 32 kJ/mol below CCSD(T)'s 242 (both electronic), so the main value is unsure."]}, "run_times": ["search over shapes, conformers and spins, with the learned potential OrbMol-v2, 3 runs (6 to 12 atoms): 15 to 55 s each on 4 vCPUs (AMD EPYC, Intel Xeon).", "PBE0-D3(BJ) relaxations and vibrations, in our DFT code (12 atoms): 234 s on 8 vCPUs (AMD EPYC).", "single points in four functionals, with PBE0's charges and bond orders, in our DFT code (12 atoms): 82 s on 8 vCPUs (AMD EPYC).", "PBE0-D3(BJ) relaxations and vibrations, in our DFT code, 2 runs (6 atoms): 23 to 1,062 s each on 4 vCPUs (AMD EPYC).", "single points in four functionals, with PBE0's charges and bond orders, in our DFT code, 2 runs (6 atoms): 20 to 83 s each on 4 vCPUs (AMD EPYC).", "PBE0 single points without and with spin–orbit coupling, in our DFT code, 3 runs (6 to 12 atoms): 8 to 39 s each on 4 vCPUs (AMD EPYC).", "CCSD(T) in a triple-zeta basis, and MP2 in a quadruple-zeta one, in our DFT code (12 atoms): 185 s on 16 vCPUs (AMD EPYC).", "CCSD(T) in a triple-zeta basis, and MP2 in a quadruple-zeta one, in our DFT code (6 atoms): 428 s on 8 vCPUs (AMD EPYC).", "CCSD(T) in a triple-zeta basis, and MP2 in a quadruple-zeta one, in our DFT code (6 atoms): 11 s on 4 vCPUs (AMD EPYC).", "PBE0-D3(BJ) single points of the two unrelaxed fragments, in our DFT code (6 atoms): 15 s on 4 vCPUs (AMD EPYC)."]}